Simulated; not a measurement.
{"formula": "SrCaCrNbO6", "space_group": "Pc", "property": "altermagnetism and spin splitting", "method": {"name": "r²SCAN+U (U = 1 eV on Cr)", "program": "dft", "known_error": "Its classing of a given order agreed with a second analysis for all 137 antiferromagnets in our tests, so it is as sure as the calculated order and structure."}, "notes": ["The remaining notes are on the crystal's structure and ground state.", "In our tests on oxides, the gap in r²SCAN with a U missed measured ones by 0.5 eV on average, and was about as often too wide as too narrow.", "r²SCAN+U can choose the wrong magnetic order, or give one to a crystal that really has none."], "values": {"is_altermagnet": false, "largest_spin_moment_within_a_sphere_μB": 2.38, "best_other_order_less_best_altermagnet_meV_per_magnetic_atom": -0.6}, "structure": {"cell": {"a": 5.507, "b": 5.541, "c": 9.541, "beta": 125.2}, "sites": [["Sr", "2a", 0, 0.2304, 0], ["Ca", "2a", 0.4867, 0.2882, 0.4982], ["Cr", "2a", 0.2462, 0.2488, 0.7494], ["Nb", "2a", 0.7468, 0.2478, 0.2501], ["O", "2a", 0.0707, 0.0372, 0.2872], ["O", "2a", 0.4427, 0.4747, 0.2212], ["O", "2a", 0.4969, 0.0365, 0.7115], ["O", "2a", 0.55, 0.2669, -0.0001], ["O", "2a", 0.9211, 0.2405, 0.4994], ["O", "2a", 1.0024, 0.4755, 0.7801]], "relaxed_in": "r²SCAN+U (U = 1 eV on Cr)", "starting_structure": "a calculated one from the Materials Project"}, "ground_state": {"method": "r²SCAN+U", "program": "dft", "energy_above_hull_meV_per_atom": 13, "magnetic_order": "antiferromagnetic"}, "notes_on_the_results": {"notes": ["In the calculated order, spins are opposed in 2/3 of the Cr–Cr pairs at 5.52 Å and in all at 7.80 Å. The real crystal's pattern can be another.", "It isn't an altermagnet, since a translation takes one spin's atoms to the other's, which makes the two spins' bands the same at every k-point. Of the orders that were searched, the best altermagnet lies 0.6 meV per Cr higher. The two oppose about the same shares of the near pairs of spins, so a list of orders by those shares may show them as one."]}}